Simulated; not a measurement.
{"formula": "SrBiF5", "space_group": "C2/c", "property": "effective masses", "method": {"name": "r²SCAN without spin–orbit coupling or phonons, as the bare bands' conductivity masses, averaged over each edge's carriers at 300 K", "program": "The DFT code and BoltzTraP2 26.3.1", "known_error": "Without spin–orbit coupling, masses in compounds of Tl, Pb, Bi, Po or At can be far off, and in our tests on two lead chalcogenides were about four times the measured ones or more."}, "notes": ["A carrier's mass is the harmonic mean over directions.", "The distance to the next band is the least at one k-point, among the states within 0.1 eV of the edge.", "Spin–orbit coupling on its heavy atoms can change the masses markedly.", "Values are capped at 50 mₑ. A heavier mass is only rough, and the interpolation's noise can make it far too light.", "Coordinates of k are in the reciprocal axes of the conventional cell.", "The remaining notes are on the crystal's structure and ground state.", "Without spin–orbit coupling, the gap in r²SCAN of a compound of Pb, Bi or Po can be far wider than the real one, as it is in PbTe and Bi₂Te₃.", "With spin–orbit coupling a gap in r²SCAN is usually too narrow, so it needn't be nearer the real one than the gap without."], "structure": {"cell": {"a": 4.363, "b": 16.026, "c": 5.783, "beta": 92.67}, "sites": [["Sr", "4e", 0, 0.179, 0.25], ["Bi", "4e", 0, 0.4225, 0.25], ["F", "4e", 0, 0.8689, 0.25], ["F", "8f", 0.0069, 0.3076, 0.9949], ["F", "8f", 0.2439, 0.4582, 0.6082]], "relaxed_in": "r²SCAN", "starting_structure": "a calculated one, made by putting other elements into a structure from the Materials Project or the Crystallography Open Database and relaxing it with the learned potential PET-OMat"}, "values": {"electron_mass_mₑ": 1.4, "electron_masses_by_direction_mₑ": {"at 12° from a": 0.68, "at 12° from the normal to the ab plane": 1.5, "along b": "over 50"}, "electron_density_of_states_mass_mₑ": 3.0, "effective_density_of_conduction_states_at_300_K_per_cm3": 1.3e+20, "conduction_bottom_at": "zone-boundary point k = (0.5, 0.5, 0)", "distance_to_the_next_conduction_band_eV": 0.15, "hole_mass_mₑ": 2.4, "hole_masses_by_direction_mₑ": {"at 18° from the normal to the bc plane": 1.1, "at 18° from c": 2.7, "along b": "over 50"}, "hole_density_of_states_mass_mₑ": 4.3, "effective_density_of_valence_states_at_300_K_per_cm3": 2.3e+20, "valence_top_at": "zone-boundary point k = (0.5, 0.5, 0)", "distance_to_the_next_valence_band_eV": 0.3}, "ground_state": {"method": "r²SCAN", "program": "dft", "energy_above_hull_meV_per_atom": 21, "magnetic_order": "none"}, "notes_on_the_results": {"notes": ["Electrons, whose edge lies at the zone-boundary point k = (0.5, 0.5, 0): 0.68 mₑ at 12° from a, 1.51 at 12° from the normal to the ab plane and 67 along b, with a harmonic mean of 1.40. Their density-of-states mass, with all bands and valleys, is 2.96 mₑ. At the edge's own wavevector, the next band lies 0.27 eV higher. Among the states within 0.1 eV of the edge, that vertical distance falls to about 0.15 eV.", "Holes, whose edge lies at the zone-boundary point k = (0.5, 0.5, 0): 1.13 mₑ at 18° from the normal to the bc plane, 2.73 at 18° from c and 470 along b, with a harmonic mean of 2.39. Their density-of-states mass, with all bands and valleys, is 4.34 mₑ. At the edge's own wavevector, the next band lies 0.42 eV lower. Among the states within 0.1 eV of the edge, that vertical distance falls to about 0.30 eV."]}, "run_times": {"this_property": ["r²SCAN single point with band energies, 5 runs (14 atoms, 48 k-points): from 7 s (bands at 260 k-points) to 13 s (bands at 320 k-points) on 16 vCPUs (AMD EPYC), summing to 57 s.", "r²SCAN single point with band energies (14 atoms, 48 k-points, bands at 2 k-points): 11 s on 4 vCPUs (AMD EPYC).", "BoltzTraP2, band interpolation and Boltzmann transport (14 atoms, 4 bands, 594 irreducible k-points): 8 s on 4 vCPUs (AMD EPYC).", "Together these used 16 vCPU-minutes."]}}